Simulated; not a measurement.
{"formula": "CuZnAs2O7", "space_group": "P2_1/c", "property": "altermagnetism and spin splitting", "method": {"name": "r²SCAN+U (U = 3 eV on Cu)", "program": "dft", "known_error": "Its classing of a given order agreed with a second analysis for all 137 antiferromagnets in our tests, so it is as sure as the calculated order and structure."}, "notes": ["The remaining notes are on the crystal's structure and ground state.", "In our tests on ten oxides and oxychlorides of divalent Cu, the gap in r²SCAN with a U missed measured ones by 0.4 eV on average, and was from 1.0 too narrow to 0.4 too wide.", "r²SCAN+U can choose the wrong magnetic order, or give one to a crystal that really has none."], "caution": "Some of these results are doubtful; see the notes after them.", "structure": {"cell": {"a": 7.123, "b": 8.408, "c": 9.586, "beta": 112.35}, "sites": [["Cu", "4e", 0.2038, 0.0644, 0.3347], ["Zn", "4e", 0.2661, 0.0651, 0.8922], ["As", "4e", 0.0391, 0.7263, 0.9688], ["As", "4e", 0.4543, 0.7368, 0.2671], ["O", "4e", 0.0041, 0.0761, 0.6551], ["O", "4e", 0.0617, 0.599, 0.3956], ["O", "4e", 0.1318, 0.2373, 0.4488], ["O", "4e", 0.2668, 0.661, 0.1043], ["O", "4e", 0.3448, 0.246, 0.2858], ["O", "4e", 0.3983, 0.5876, 0.8168], ["O", "4e", 0.4842, 0.5943, 0.3958]], "relaxed_in": "r²SCAN+U (U = 3 eV on Cu)", "starting_structure": "a calculated one from the Materials Project"}, "values": {"is_altermagnet": false, "largest_spin_moment_within_a_sphere_μB": 0.74, "best_other_order_less_best_altermagnet_meV_per_magnetic_atom": -0.3}, "ground_state": {"method": "r²SCAN+U", "program": "dft", "energy_above_hull_meV_per_atom": 12, "magnetic_order": "antiferromagnetic"}, "notes_on_the_results": {"notes": ["In the calculated order, spins are opposed in all of the Cu–Cu pairs at 4.34 Å and in all at 5.02 Å. The real crystal's pattern can be another.", "It isn't an altermagnet, since an inversion takes one spin's atoms to the other's, which makes the two spins' bands the same at every k-point. Of the orders that were searched, the best altermagnet lies within 0.5 meV per Cu of it, which is too close to rank. That compares the best order of each sort on the structure and k-points of the search's rougher runs, and so leaves out what each gains by relaxing.", "The remaining notes are on the crystal's structure and ground state.", "The crystal's relaxation moved far from the starting structure."]}}